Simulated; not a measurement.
{"formula": "Fe2NiGe2", "space_group": "Pmma", "property": "altermagnetism and spin splitting", "method": {"name": "r²SCAN", "program": "dft", "known_error": "Its classing of a given order agreed with a second analysis for all 137 antiferromagnets in our tests, so it is as sure as the calculated order and structure."}, "notes": ["The remaining notes are on the crystal's structure and ground state.", "r²SCAN puts the magnetic metals Cr, Fe and Co too low in energy beside many of their compounds, so one that has been made can seem unstable, most of all where that element is among its competing phases.", "r²SCAN can give a metal moments that are too large, or that the real one lacks, and can choose the wrong order."], "structure": {"cell": {"a": 4.951, "b": 3.947, "c": 6.74}, "sites": [["Fe", "2a", 0, 0, 0], ["Fe", "2e", 0.25, 0, 0.3239], ["Ni", "2d", 0, 0.5, 0.5], ["Ge", "2e", 0.25, 0, 0.6773], ["Ge", "2f", 0.25, 0.5, 0.1296]], "relaxed_in": "r²SCAN", "starting_structure": "a calculated one from the Open Quantum Materials Database"}, "values": {"is_altermagnet": false, "largest_spin_moment_within_a_sphere_μB": 2.4, "best_other_order_less_best_altermagnet_meV_per_magnetic_atom": -210}, "ground_state": {"method": "r²SCAN", "program": "dft", "energy_above_hull_meV_per_atom": 110, "magnetic_order": "antiferromagnetic"}, "notes_on_the_results": {"notes": ["In the calculated order, spins are parallel out to 3.43 Å, and opposed in all of the Fe1–Fe1 pairs at 3.95 Å and in all of the Fe2–Fe2 pairs at 3.95 Å. An element's sites are numbered as they come in the structure. The real crystal's pattern can be another.", "It isn't an altermagnet, since a translation takes one spin's atoms to the other's, which makes the two spins' bands the same at every k-point. Of the orders that were searched, the best altermagnet lies 210 meV per Fe higher. That compares the best order of each sort on the structure and k-points of the search's rougher runs, and so leaves out what each gains by relaxing."]}}